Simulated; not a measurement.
{"formula": "Pb4Ga4GeS12", "space_group": "P-42_1c", "property": "relaxed structure and ground state", "method": {"name": "r²SCAN+D3", "program": "dft", "in_general": "The crystal is relaxed with density functional theory in a plane-wave PAW code, using r²SCAN+D3, with spin. That is r²SCAN, a meta-GGA functional, with the D3(BJ) correction for dispersion forces. DFT starts from a learned potential's guess (PET-MAD or PET-OMat) where that lies near the starting structure, and from the starting structure too where the guess goes far. A few collinear magnetic orders are tried wherever a moment survives, and the relaxation keeps the starting symmetry unless such an order lowers it. All this is at 0 K, for perfectly ordered crystals, without zero-point energy, spin–orbit coupling or a Hubbard U. D3 adds an attraction between pairs of atoms, whose strength goes by their elements and their numbers of neighbours. It is used with Becke–Johnson damping and without its three-body term. D4 has one, but its pair terms differ too, since they depend on charges and have other fitted numbers. In the binding between layers, chains or molecules, that difference outweighed the triples in about half of 38 crystals that we compared. For some elements the pairs' strength can change abruptly with the number of neighbours, which put steps of up to 75 meV per atom in the energies of their measured crystals as we scaled the cells. Such steps turned up with Cr, Mn, Fe, Co, Ni, Ge, Mo, Tc, Ru, Pd, In, Sn, W, Re, Tl and Pb, though seldom with some of them.", "caveats": ["Spin–orbit coupling, which is left out, may narrow this gap. In our tests on 186 insulators with lead, pooled over methods from PBE and r²SCAN to hybrids and G₀W₀, it took 0.3 eV off the gap in the median, and up to 1.4."]}, "notes": ["The dispersion term of r²SCAN+D3 can change abruptly with an atom's number of neighbours. As we scaled measured crystals' cells, this put steps of up to 5 meV per atom in the energies of some with Ge, and of up to 6 meV per atom in the energies of some with Pb. We didn't check this crystal or its elements' references for such a step. One could make its cell and energy wrong."], "values": {"volume_Å3_per_atom": 23.4, "density_g_per_cm3": 5.29, "formation_energy_eV_per_atom": -0.743, "band_gap_eV": 2.61, "least_direct_gap_eV": 2.72, "magnetic_order": "none"}, "structure": {"cell": {"a": 12.674, "c": 6.118}, "sites": [["Pb", "8e", 0.0095, 0.3162, 0.4133], ["Ga", "8e", 0.148, 0.7647, 0.9552], ["Ge", "2a", 0, 0, 0], ["S", "8e", 0.0177, 0.6411, 0.9623], ["S", "8e", 0.0919, 0.096, 0.2357], ["S", "8e", 0.1902, 0.7962, 0.3105]], "relaxed_in": "r²SCAN+D3", "starting_structure": "a measured one from the Crystallography Open Database", "before_relaxation": {"space_group": "P-42_1c", "cell": {"a": 12.673, "c": 6.128}, "sites": [["Pb", "8e", 0.0106, 0.3139, 0.4118], ["Ga", "8e", 0.1482, 0.7645, 0.9509], ["Ge", "2a", 0, 0, 0], ["S", "8e", 0.0176, 0.6401, 0.9641], ["S", "8e", 0.0933, 0.0957, 0.2388], ["S", "8e", 0.1912, 0.797, 0.3044]]}}, "measured": ["Measured at an unlisted temperature: a = 12.673 Å and c = 6.128 Å (Chen et al., Inorganic Chemistry, 2013; COD 4335589). The relaxed volume is 0.1% smaller. In the measured cell, the relaxed fractional coordinates put every atom within 0.05 Å of its measured place."], "notes_on_the_results": {"notes": ["Relaxed Pb₄Ga₄GeS₁₂: space group P-42_1c, 42 atoms in the primitive cell, 23.40 Å³ per atom, 5.29 g/cm³", "Neighbours: Pb has 7 S at 2.83 to 3.42 Å [1 more S at 3.80 Å]. Ga has 4 S (1 at 2.26, 1 at 2.27 and 2 at 2.28 Å) [GaS₄ tetrahedron, angles 104 to 115°]. Ge has 4 S at 2.22 Å [GeS₄ tetrahedron, angles 99 to 115°]. S1 has 1 Ga at 2.28 Å and 3 Pb (1 at 2.83, 1 at 2.86 and 1 at 3.06 Å). S2 has 1 Ge at 2.22 Å, 1 Ga at 2.26 Å (Ge–S–Ga 104°) and 1 Pb at 3.17 Å. S3 has 2 Ga at 2.27 and 2.28 Å (109° apart) and 2 Pb at 2.97 and 3.39 Å. The shortest Pb–Ga distance is 3.51 Å, Ga–Ge 3.53 Å and Ga–Ga 3.71 Å.", "Formation energy: −0.743 eV per atom, from fcc Pb (space group Fm-3m), α-Ga (space group Cmce), Ge (space group Fd-3m) and orthorhombic S₈ (space group Fddd).", "Magnetism: no moments survive from a start with parallel spins.", "Band gap (r²SCAN+D3): 2.61 eV, indirect, from M to A. The least direct gap is 2.72 eV, at A. Spin–orbit coupling, which is left out, may narrow this gap. In our tests on 186 insulators with lead, pooled over methods from PBE and r²SCAN to hybrids and G₀W₀, it took 0.3 eV off the gap in the median, and up to 1.4."]}, "run_times": {"this_calculation": ["The learned potential PET-MAD, first guess at the structure, which DFT may not use (42 atoms): 26 s on 4 vCPUs (AMD EPYC).", "r²SCAN+D3 single point, 2 runs (42 atoms): 33 s (54 k-points) and 48 s (12 k-points, spin-polarised) on 16 vCPUs.", "r²SCAN+D3 relaxation (42 atoms, 12 k-points, 9 steps): 50 s on 16 vCPUs (AMD EPYC).", "r²SCAN+D3 single point with band energies, 2 runs (42 atoms, 12 k-points): 62 s (bands at 25 k-points) and 72 s (bands at 35 k-points) on 16 vCPUs (AMD EPYC).", "s-dftd3, D3 dispersion energies at several volumes (42 atoms): 1 s on 4 vCPUs (AMD EPYC).", "Together these used 72 vCPU-minutes."]}}